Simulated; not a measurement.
{"formula": "Pd4Cu4Zn", "space_group": "I4/mmm", "property": "orbital make-up of the electronic states", "method": {"name": "r²SCAN, with Löwdin's projections of the states", "program": "our DFT code", "known_error": "In our tests on 61 crystals, our DFT code and VASP agreed within 0.05 eV on a centre and 1 point on a share nine times in ten, but another choice of orbitals often changes a share by 10 to 60% of itself, and typically moves a centre by 0.1 eV, or by 0.3 for an early metal's d and 0.7 for a metal's p."}, "notes": ["Our DFT code projects the states on free atoms' orbitals, made orthogonal by Löwdin's method, and our own script averages over energy, so counts and shares are approximate.", "A shell's centre is the mean energy of the middle 80% of its filled states, over all its element's atoms, and its marks are the means around their 10% and 90% points. Its count includes its share of the bonds, so a formally empty shell has one too.", "In our tests against measurement (in arXiv:1505.05245 and arXiv:2007.11150), r²SCAN put the d states of Zn and Cd 1.6 to 3.2 eV too high.", "Energies are from the Fermi level, and states are counted down to −12 eV, or −17 for Zn 3d. A shell may have gaps between its marks, so its centre is a mean and needn't be a level. Weight in a distant band can pull a mark far out, and the centre too.", "Densities of states are of both spins, and are converged to about 5%, except beside narrow peaks and in dips. Those at the Fermi level are averaged over about 0.1 eV, so beside a steep edge they take in its tail."], "caution": "Some of these results are doubtful; see the notes after them.", "structure": {"cell": {"a": 7.838, "c": 3.875}, "sites": [["Pd", "8i", 0.3206, 0, 0], ["Cu", "8h", 0.3353, 0.3353, 0], ["Zn", "2a", 0, 0, 0]], "relaxed_in": "r²SCAN", "starting_structure": "a calculated one from the Alexandria database"}, "values": {"filled_shells": {"Pd 4d": {"electrons_per_atom": 9.5, "centre_eV": -2.71, "lower_mark_eV": -4.7, "upper_mark_eV": -0.8}, "Cu 3d": {"electrons_per_atom": 9.8, "centre_eV": -2.41, "lower_mark_eV": -3.9, "upper_mark_eV": -1.1}, "Zn 3d": {"electrons_per_atom": 10.0, "centre_eV": -7.23, "lower_mark_eV": -7.3, "upper_mark_eV": -6.4}}, "states_at_the_fermi_level_per_eV_per_atom": 0.31, "mean_states_per_eV_per_atom_in_ranges_from_the_fermi_level": {"−1.5 to 0 eV": 1.43, "−0.3 to 0 eV": 0.38, "0 to 0.3 eV": 0.28, "0 to 1.5 eV": 0.26}, "shares_at_the_fermi_level_percent": {"Pd 4d": 35, "Cu 3d": 18, "the rest": 47}, "states_at_the_fermi_level_per_eV_per_atom_of_its_element": {"Pd 4d": 0.25, "Cu 3d": 0.12, "Zn 3d": 0.008}}, "ground_state": {"method": "r²SCAN", "program": "our DFT code", "energy_above_hull_meV_per_atom": 56, "magnetic_order": "none"}, "notes_on_the_results": {"notes": ["Within 1.5 eV of the Fermi level the density of states, per eV and atom and averaged over about 0.1 eV, is highest (2.70) at −1.40 eV. Within 1.5 eV of the Fermi level it is lowest (0.24) at +1.15 eV.", "The rest of the states lies in shells that aren't named, such as most elements' outer s, or in no orbital, as between the atoms. At the Fermi level it is so large that the named shells are a poor description. Most metals' empty p shells aren't projected on, so their neighbours' counts and shares take in part of that weight."]}, "run_times": {"this_property": ["Our DFT code, r²SCAN single point with density of states (9 atoms, 10×10×10 k-mesh, 19×19×19 k-mesh for the density of states): 33 s on 16 vCPUs (AMD EPYC)."]}}